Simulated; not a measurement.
{"series": "A film of polar (Pca2₁) ZrO₂, at the polar bulk's lattice, between V-ended VN(111) electrodes", "what_changes": "the film's orientation", "about": "These values are gathered from the members' own records, and the series may have further members that aren't given here. A pair of members is compared in the methods that have both. The methods disagree on it if two put it in opposite orders, each by more than any stated margin, and it's otherwise too close to tell if one is within that margin. Signs are counted likewise. A percentage is null where the mean size is within the margin. Agreement between methods doesn't show that they're right.", "quantities": [{"quantity": "the electron barrier at the top electrode, with the polarisation pointing towards it, with HSE06's band edges, in eV", "methods_and_checks": ["Each is a shorted, periodic stack at 0 K, relaxed in r²SCAN+rVV10 in VASP from one domain, with interfaces that the learned potential PET-MAD proposed. The other methods are single points on that structure. The electrodes are strained onto the film, by amounts and in cells that can differ between members. An alloy is one ordered arrangement. A stack with an electrode of pure Fe, Co or Ni has collinear spin, and any other has no spin, even if it's magnetic. A barrier is the distance from the Fermi level to the film's band edge, extrapolated to its outermost cations along the straight line of the electrostatic potential at its middle's atoms, whose slope is the field. In a polar (001) fluorite that line is fitted with a tail from each face, which falls to 31% a plane, so its field is the one that the middle would have without the faces' distortions. The values with HSE06's edges are r²SCAN+rVV10's, moved by HSE06's shift of the edge in the film's bulk, so for one bulk their changes are r²SCAN+rVV10's own. These ideal interfaces miss our marks against measured ones, which are rough, oxidised and full of defects. Our 52 barriers with HSE06's edges are a mean of 0.6 eV (28%) off, counting three that we couldn't calculate as wholly wrong, and their changes between electrodes 0.47 eV (94%), with 71% of signs right. In GaN the Fermi level always came out too near the valence band, by up to 1.2 eV. In our own tests, HSE06 in the whole stack differed from its edges alone by a mean of 0.15 eV, and by up to 0.7 (25%). An electrode twice as thick moved two stacks' barriers by up to 0.07 eV (3%), and Quantum ESPRESSO matched VASP's PBEsol barriers to a mean of 0.01 eV (under 1%). Faces of nearly the same energy can have very different barriers, and the search can miss a lower one. Between HfO₂, Hf₀.₅Zr₀.₅O₂ and ZrO₂ on one electrode, beyond the usual shift between those films, 30% of the barriers differed by over 0.25 eV (14% of their mean), and the worst by 2.5 eV, which can reverse the change on switching. So such a difference may come from the face that was found, and not from the film or electrode."], "members": [{"member": "(001), 8 cation planes thick", "note": "Its cell has 80 Å², with an electrode strained by up to 5%.", "HSE06's edges on r²SCAN+rVV10's line-up": 1.91}, {"member": "(111), 6 cation planes thick", "note": "Its cell has 46 Å², with an electrode strained by up to 6%. It has doubts on a distorted electrode.", "HSE06's edges on r²SCAN+rVV10's line-up": 1.43}]}, {"quantity": "the electron barrier at the top electrode, with the polarisation pointing towards it, in eV", "methods_and_checks": ["Each is a shorted, periodic stack at 0 K, relaxed in r²SCAN+rVV10 in VASP from one domain, with interfaces that the learned potential PET-MAD proposed. The other methods are single points on that structure. The electrodes are strained onto the film, by amounts and in cells that can differ between members. An alloy is one ordered arrangement. A stack with an electrode of pure Fe, Co or Ni has collinear spin, and any other has no spin, even if it's magnetic. A barrier is the distance from the Fermi level to the film's band edge, extrapolated to its outermost cations along the straight line of the electrostatic potential at its middle's atoms, whose slope is the field. In a polar (001) fluorite that line is fitted with a tail from each face, which falls to 31% a plane, so its field is the one that the middle would have without the faces' distortions. These ideal interfaces miss our marks against measured ones, which are rough, oxidised and full of defects. Our 52 barriers with HSE06's edges are a mean of 0.6 eV (28%) off, counting three that we couldn't calculate as wholly wrong, and their changes between electrodes 0.47 eV (94%), with 71% of signs right. In GaN the Fermi level always came out too near the valence band, by up to 1.2 eV. In our own tests, HSE06 in the whole stack differed from its edges alone by a mean of 0.15 eV, and by up to 0.7 (25%). An electrode twice as thick moved two stacks' barriers by up to 0.07 eV (3%), and Quantum ESPRESSO matched VASP's PBEsol barriers to a mean of 0.01 eV (under 1%). Faces of nearly the same energy can have very different barriers, and the search can miss a lower one. Between HfO₂, Hf₀.₅Zr₀.₅O₂ and ZrO₂ on one electrode, beyond the usual shift between those films, 30% of the barriers differed by over 0.25 eV (14% of their mean), and the worst by 2.5 eV, which can reverse the change on switching. So such a difference may come from the face that was found, and not from the film or electrode."], "members": [{"member": "(001), 8 cation planes thick", "note": "Its cell has 80 Å², with an electrode strained by up to 5%.", "r²SCAN+rVV10": 1.5, "PBEsol": 1.3, "LDA": 1.27, "RPBE": 1.36}, {"member": "(111), 6 cation planes thick", "note": "Its cell has 46 Å², with an electrode strained by up to 6%. It has doubts on a distorted electrode.", "r²SCAN+rVV10": 1.02, "PBEsol": 0.85, "LDA": 0.82, "RPBE": 0.91}], "agreement": {"margin": 0.05, "all methods": {"on_each_member's_sign": {"agree": 2, "disagree": 0}, "on_each_pair's_order": {"disagree": 0}}, "PBEsol against r²SCAN+rVV10": {"on_each_member's_sign": {"agree": 2, "disagree": 0}, "on_each_pair's_order": {"disagree": 0}, "mean_difference": -0.185, "mean_absolute_difference_as_percent_of_the_mean_size": 14.7, "mean_absolute_difference_in_changes_between_members_as_percent_of_their_mean_size": 6.2}, "LDA against r²SCAN+rVV10": {"on_each_member's_sign": {"agree": 2, "disagree": 0}, "on_each_pair's_order": {"disagree": 0}, "mean_difference": -0.215, "mean_absolute_difference_as_percent_of_the_mean_size": 17.1, "mean_absolute_difference_in_changes_between_members_as_percent_of_their_mean_size": 6.2}, "RPBE against r²SCAN+rVV10": {"on_each_member's_sign": {"agree": 2, "disagree": 0}, "on_each_pair's_order": {"disagree": 0}, "mean_difference": -0.125, "mean_absolute_difference_as_percent_of_the_mean_size": 9.9, "mean_absolute_difference_in_changes_between_members_as_percent_of_their_mean_size": 6.2}}}, {"quantity": "the electron barrier at the top electrode, with the polarisation pointing away from it, with HSE06's band edges, in eV", "methods_and_checks": ["Each is a shorted, periodic stack at 0 K, relaxed in r²SCAN+rVV10 in VASP from one domain, with interfaces that the learned potential PET-MAD proposed. The other methods are single points on that structure. The electrodes are strained onto the film, by amounts and in cells that can differ between members. An alloy is one ordered arrangement. A stack with an electrode of pure Fe, Co or Ni has collinear spin, and any other has no spin, even if it's magnetic. A barrier is the distance from the Fermi level to the film's band edge, extrapolated to its outermost cations along the straight line of the electrostatic potential at its middle's atoms, whose slope is the field. In a polar (001) fluorite that line is fitted with a tail from each face, which falls to 31% a plane, so its field is the one that the middle would have without the faces' distortions. The values with HSE06's edges are r²SCAN+rVV10's, moved by HSE06's shift of the edge in the film's bulk, so for one bulk their changes are r²SCAN+rVV10's own. These ideal interfaces miss our marks against measured ones, which are rough, oxidised and full of defects. Our 52 barriers with HSE06's edges are a mean of 0.6 eV (28%) off, counting three that we couldn't calculate as wholly wrong, and their changes between electrodes 0.47 eV (94%), with 71% of signs right. In GaN the Fermi level always came out too near the valence band, by up to 1.2 eV. In our own tests, HSE06 in the whole stack differed from its edges alone by a mean of 0.15 eV, and by up to 0.7 (25%). An electrode twice as thick moved two stacks' barriers by up to 0.07 eV (3%), and Quantum ESPRESSO matched VASP's PBEsol barriers to a mean of 0.01 eV (under 1%). Faces of nearly the same energy can have very different barriers, and the search can miss a lower one. Between HfO₂, Hf₀.₅Zr₀.₅O₂ and ZrO₂ on one electrode, beyond the usual shift between those films, 30% of the barriers differed by over 0.25 eV (14% of their mean), and the worst by 2.5 eV, which can reverse the change on switching. So such a difference may come from the face that was found, and not from the film or electrode."], "members": [{"member": "(001), 8 cation planes thick", "note": "Its cell has 80 Å², with an electrode strained by up to 5%.", "HSE06's edges on r²SCAN+rVV10's line-up": 1.54}, {"member": "(111), 6 cation planes thick", "note": "Its cell has 46 Å², with an electrode strained by up to 6%. It has doubts on a distorted electrode.", "HSE06's edges on r²SCAN+rVV10's line-up": 1.12}]}, {"quantity": "the electron barrier at the top electrode, with the polarisation pointing away from it, in eV", "methods_and_checks": ["Each is a shorted, periodic stack at 0 K, relaxed in r²SCAN+rVV10 in VASP from one domain, with interfaces that the learned potential PET-MAD proposed. The other methods are single points on that structure. The electrodes are strained onto the film, by amounts and in cells that can differ between members. An alloy is one ordered arrangement. A stack with an electrode of pure Fe, Co or Ni has collinear spin, and any other has no spin, even if it's magnetic. A barrier is the distance from the Fermi level to the film's band edge, extrapolated to its outermost cations along the straight line of the electrostatic potential at its middle's atoms, whose slope is the field. In a polar (001) fluorite that line is fitted with a tail from each face, which falls to 31% a plane, so its field is the one that the middle would have without the faces' distortions. These ideal interfaces miss our marks against measured ones, which are rough, oxidised and full of defects. Our 52 barriers with HSE06's edges are a mean of 0.6 eV (28%) off, counting three that we couldn't calculate as wholly wrong, and their changes between electrodes 0.47 eV (94%), with 71% of signs right. In GaN the Fermi level always came out too near the valence band, by up to 1.2 eV. In our own tests, HSE06 in the whole stack differed from its edges alone by a mean of 0.15 eV, and by up to 0.7 (25%). An electrode twice as thick moved two stacks' barriers by up to 0.07 eV (3%), and Quantum ESPRESSO matched VASP's PBEsol barriers to a mean of 0.01 eV (under 1%). Faces of nearly the same energy can have very different barriers, and the search can miss a lower one. Between HfO₂, Hf₀.₅Zr₀.₅O₂ and ZrO₂ on one electrode, beyond the usual shift between those films, 30% of the barriers differed by over 0.25 eV (14% of their mean), and the worst by 2.5 eV, which can reverse the change on switching. So such a difference may come from the face that was found, and not from the film or electrode."], "members": [{"member": "(001), 8 cation planes thick", "note": "Its cell has 80 Å², with an electrode strained by up to 5%.", "r²SCAN+rVV10": 1.13, "PBEsol": 0.93, "LDA": 0.89, "RPBE": 0.97}, {"member": "(111), 6 cation planes thick", "note": "Its cell has 46 Å², with an electrode strained by up to 6%. It has doubts on a distorted electrode.", "r²SCAN+rVV10": 0.71, "PBEsol": 0.59, "LDA": 0.56, "RPBE": 0.62}], "agreement": {"margin": 0.05, "all methods": {"on_each_member's_sign": {"agree": 2, "disagree": 0}, "on_each_pair's_order": {"disagree": 0}}, "PBEsol against r²SCAN+rVV10": {"on_each_member's_sign": {"agree": 2, "disagree": 0}, "on_each_pair's_order": {"disagree": 0}, "mean_difference": -0.16, "mean_absolute_difference_as_percent_of_the_mean_size": 17.4, "mean_absolute_difference_in_changes_between_members_as_percent_of_their_mean_size": 19.0}, "LDA against r²SCAN+rVV10": {"on_each_member's_sign": {"agree": 2, "disagree": 0}, "on_each_pair's_order": {"disagree": 0}, "mean_difference": -0.195, "mean_absolute_difference_as_percent_of_the_mean_size": 21.2, "mean_absolute_difference_in_changes_between_members_as_percent_of_their_mean_size": 21.4}, "RPBE against r²SCAN+rVV10": {"on_each_member's_sign": {"agree": 2, "disagree": 0}, "on_each_pair's_order": {"disagree": 0}, "mean_difference": -0.125, "mean_absolute_difference_as_percent_of_the_mean_size": 13.6, "mean_absolute_difference_in_changes_between_members_as_percent_of_their_mean_size": 16.7}}}, {"quantity": "the upward polarisation in the film's middle, as a share of the bulk's at the same strain, after relaxing from the upward state", "methods_and_checks": ["Each is a shorted, periodic stack at 0 K, relaxed in r²SCAN+rVV10 in VASP from one domain, with interfaces that the learned potential PET-MAD proposed. The other methods are single points on that structure. The electrodes are strained onto the film, by amounts and in cells that can differ between members. An alloy is one ordered arrangement. A stack with an electrode of pure Fe, Co or Ni has collinear spin, and any other has no spin, even if it's magnetic. The barriers' changes on switching also miss our mark. Eight are a mean of 0.7 eV (130%) from measured ones, which is worse than guessing no change. SrRuO₃'s screening length on BaTiO₃ is 2.1 and 3.4 times two measured ones. An electrode twice as thick moved two stacks' changes by 0.05 eV (14 and 10%). Faces of nearly the same energy can have very different barriers, and the search can miss a lower one. Between HfO₂, Hf₀.₅Zr₀.₅O₂ and ZrO₂ on one electrode, beyond the usual shift between those films, 30% of the barriers differed by over 0.25 eV (14% of their mean), and the worst by 2.5 eV, which can reverse the change on switching. So such a difference may come from the face that was found, and not from the film or electrode."], "members": [{"member": "(001), 8 cation planes thick", "note": "Its cell has 80 Å², with an electrode strained by up to 5%.", "r²SCAN+rVV10": 1.07}, {"member": "(111), 6 cation planes thick", "note": "Its cell has 46 Å², with an electrode strained by up to 6%. It has doubts on a distorted electrode.", "r²SCAN+rVV10": 1.12}]}, {"quantity": "the top electrode's electron barrier with the polarisation pointing away from it, less that with it pointing towards it, in eV", "methods_and_checks": ["Each is a shorted, periodic stack at 0 K, relaxed in r²SCAN+rVV10 in VASP from one domain, with interfaces that the learned potential PET-MAD proposed. The other methods are single points on that structure. The electrodes are strained onto the film, by amounts and in cells that can differ between members. An alloy is one ordered arrangement. A stack with an electrode of pure Fe, Co or Ni has collinear spin, and any other has no spin, even if it's magnetic. A barrier is the distance from the Fermi level to the film's band edge, extrapolated to its outermost cations along the straight line of the electrostatic potential at its middle's atoms, whose slope is the field. In a polar (001) fluorite that line is fitted with a tail from each face, which falls to 31% a plane, so its field is the one that the middle would have without the faces' distortions. A cubic electrode on a perovskite starts from one registry in both polarities, and otherwise each polarity has its own lowest interfaces. A change in their bonding can outweigh the imperfect screening, and reverse the sign. The barriers' changes on switching also miss our mark. Eight are a mean of 0.7 eV (130%) from measured ones, which is worse than guessing no change. SrRuO₃'s screening length on BaTiO₃ is 2.1 and 3.4 times two measured ones. An electrode twice as thick moved two stacks' changes by 0.05 eV (14 and 10%). Faces of nearly the same energy can have very different barriers, and the search can miss a lower one. Between HfO₂, Hf₀.₅Zr₀.₅O₂ and ZrO₂ on one electrode, beyond the usual shift between those films, 30% of the barriers differed by over 0.25 eV (14% of their mean), and the worst by 2.5 eV, which can reverse the change on switching. So such a difference may come from the face that was found, and not from the film or electrode."], "members": [{"member": "(001), 8 cation planes thick", "note": "Its cell has 80 Å², with an electrode strained by up to 5%."}, {"member": "(111), 6 cation planes thick", "note": "Its cell has 46 Å², with an electrode strained by up to 6%. It has doubts on a distorted electrode.", "r²SCAN+rVV10": -0.31, "PBEsol": -0.26, "LDA": -0.25, "RPBE": -0.29}]}, {"quantity": "the top electrode's effective screening length, in Å", "methods_and_checks": ["Each is a shorted, periodic stack at 0 K, relaxed in r²SCAN+rVV10 in VASP from one domain, with interfaces that the learned potential PET-MAD proposed. The other methods are single points on that structure. The electrodes are strained onto the film, by amounts and in cells that can differ between members. An alloy is one ordered arrangement. A stack with an electrode of pure Fe, Co or Ni has collinear spin, and any other has no spin, even if it's magnetic. A barrier is the distance from the Fermi level to the film's band edge, extrapolated to its outermost cations along the straight line of the electrostatic potential at its middle's atoms, whose slope is the field. In a polar (001) fluorite that line is fitted with a tail from each face, which falls to 31% a plane, so its field is the one that the middle would have without the faces' distortions. The effective screening length is ε₀ times the barrier's change on switching, over the displacement field's. A cubic electrode on a perovskite starts from one registry in both polarities, and otherwise each polarity has its own lowest interfaces. A change in their bonding can outweigh the imperfect screening, and reverse the sign. The barriers' changes on switching also miss our mark. Eight are a mean of 0.7 eV (130%) from measured ones, which is worse than guessing no change. SrRuO₃'s screening length on BaTiO₃ is 2.1 and 3.4 times two measured ones. An electrode twice as thick moved two stacks' changes by 0.05 eV (14 and 10%). Faces of nearly the same energy can have very different barriers, and the search can miss a lower one. Between HfO₂, Hf₀.₅Zr₀.₅O₂ and ZrO₂ on one electrode, beyond the usual shift between those films, 30% of the barriers differed by over 0.25 eV (14% of their mean), and the worst by 2.5 eV, which can reverse the change on switching. So such a difference may come from the face that was found, and not from the film or electrode."], "members": [{"member": "(001), 8 cation planes thick", "note": "Its cell has 80 Å², with an electrode strained by up to 5%."}, {"member": "(111), 6 cation planes thick", "note": "Its cell has 46 Å², with an electrode strained by up to 6%. It has doubts on a distorted electrode.", "r²SCAN+rVV10": -0.038}]}, {"quantity": "the field along the polarisation, in MV/cm", "methods_and_checks": ["Each is a shorted, periodic stack at 0 K, relaxed in r²SCAN+rVV10 in VASP from one domain, with interfaces that the learned potential PET-MAD proposed. The other methods are single points on that structure. The electrodes are strained onto the film, by amounts and in cells that can differ between members. An alloy is one ordered arrangement. A stack with an electrode of pure Fe, Co or Ni has collinear spin, and any other has no spin, even if it's magnetic. A barrier is the distance from the Fermi level to the film's band edge, extrapolated to its outermost cations along the straight line of the electrostatic potential at its middle's atoms, whose slope is the field. In a polar (001) fluorite that line is fitted with a tail from each face, which falls to 31% a plane, so its field is the one that the middle would have without the faces' distortions. A cubic electrode on a perovskite starts from one registry in both polarities, and otherwise each polarity has its own lowest interfaces. A change in their bonding can outweigh the imperfect screening, and reverse the sign. The barriers' changes on switching also miss our mark. Eight are a mean of 0.7 eV (130%) from measured ones, which is worse than guessing no change. SrRuO₃'s screening length on BaTiO₃ is 2.1 and 3.4 times two measured ones. An electrode twice as thick moved two stacks' changes by 0.05 eV (14 and 10%). Faces of nearly the same energy can have very different barriers, and the search can miss a lower one. Between HfO₂, Hf₀.₅Zr₀.₅O₂ and ZrO₂ on one electrode, beyond the usual shift between those films, 30% of the barriers differed by over 0.25 eV (14% of their mean), and the worst by 2.5 eV, which can reverse the change on switching. So such a difference may come from the face that was found, and not from the film or electrode."], "members": [{"member": "(001), 8 cation planes thick", "note": "Its cell has 80 Å², with an electrode strained by up to 5%."}, {"member": "(111), 6 cation planes thick", "note": "Its cell has 46 Å², with an electrode strained by up to 6%. It has doubts on a distorted electrode.", "r²SCAN+rVV10": 2.11, "PBEsol": 1.78, "LDA": 1.69, "RPBE": 1.93}]}]}